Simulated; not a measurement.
{"formula": "MgSiP2", "space_group": "I-42d", "property": "core-level shift in X-ray photoemission", "of": {"line": "Mg 2p", "reference": "magnesium, in space group 194"}, "method": {"name": "r²SCAN without spin–orbit coupling, with a core electron taken out of one atom in a supercell of 64 atoms, and the valence electrons relaxed (ΔSCF). Our own script subtracts the reference crystal's result", "program": "VASP 6.6.1, with our DFT code and pydefect 0.10.1 for a charged supercell's images", "known_error": "In our tests on 31 lines of mostly covalent crystals with a gap and no oxygen or halogen, it missed the measured shifts by 0.3 eV on average, usually too high, and by about 0.9 in diamond, AlN and ZnS, while in ionic oxides most shifts were about 1 eV too high."}, "notes": ["The hole leaves the supercell charged. The screening part includes a correction of +0.24 eV for its periodic images, with the electrons' permittivity of 7.6 to 7.9 that our DFT code gives in r²SCAN.", "Counted from the valence band's top, as the known error's measurements of such crystals are too, a shift tells as much of that top as of the atom's charge. Counted from the Fermi level, as most spectra are, the line would lie higher by up to that top's real distance from the conduction band. The top is r²SCAN's, whose error differs between kinds of state, so a small shift between two crystals with unlike tops may be the functional's.", "A positive shift is a higher binding energy than the reference's. The initial-state part is from the level's depth in the ground state, and the screening part is positive where the hole is screened less well than in the reference. Satellites, vibrations and surfaces are left out.", "The level's depth is from the crystal's own cell, and the screening part from two runs of the supercell with the same settings, with the hole and without. There the hole's atom is a species of its own, and the others may have softer PAW files.", "The reference was calculated at its measured structure.", "The remaining notes are on the crystal's structure and ground state.", "The gap in r²SCAN is typically 20 to 30% too narrow, by our tests."], "structure": {"cell": {"a": 5.722, "c": 10.192}, "sites": [["Mg", "4a", 0, 0, 0], ["Si", "4b", 0, 0, 0.5], ["P", "8d", 0.2927, 0.25, 0.125]], "relaxed_in": "r²SCAN", "starting_structure": "a calculated one from the Open Quantum Materials Database"}, "values": {"binding_energy_from_the_valence_band_top_eV": 49.11, "binding_energy_shift_eV": -0.39, "initial_state_part_eV": -1.34, "screening_part_eV": 0.95, "counted_from": "the valence band's top", "reference_counted_from": "the Fermi level"}, "ground_state": {"method": "r²SCAN", "program": "our DFT code", "energy_above_hull_meV_per_atom": 0, "magnetic_order": "none"}, "run_times": {"this_property": ["Our DFT code, r²SCAN DFPT permittivity and Born charges with their ground state (8 atoms, 5×5×5 k-mesh, 5×5×5 k-mesh for the density and further k-points of its own for the field's response): 12 s on 16 vCPUs (AMD EPYC).", "pydefect, image-charge correction: 3 s on 4 vCPUs (Intel Xeon).", "Its runs, timed or not, include those on its reference."]}}